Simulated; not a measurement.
{"formula": "C3Se2Cl4", "space_group": "P2_1/m", "property": "relaxed structure and formation energy", "method": {"name": "r²SCAN+rVV10", "program": "dft", "known_error": "On crystals of molecules or chains in our tests, it missed measured formation enthalpies by 0.07 eV per atom and volumes by 3% on average. Its competing phases and elements may have used any of our builds. Put on one zero, their energies agreed within 0.13 meV per atom in nine of ten, but about one magnetic run in fifty ended in another state."}, "notes": ["The hull is built from a list of measured and predicted phases of these elements, in the same method. Most of those were relaxed by a learned potential and then loosely by DFT, which in a few left the potential's cell as it was.", "The cohesive energy is relative to free atoms, and not to free molecules.", "A label such as C1 counts that element's sites, in the structure's order.", "Our list of phases has no other structure of this formula, so none was compared."], "caution": "Some of these results are doubtful; see the notes after them.", "structure": {"cell": {"a": 5.323, "b": 8.58, "c": 8.321, "beta": 91.19}, "sites": [["C", "2e", 0.1192, 0.25, 0.3253], ["C", "4f", 0.0213, 0.1103, 0.2661], ["Se", "4f", 0.248, 0.6136, 0.879], ["Cl", "2e", 0.3349, 0.25, 0.9028], ["Cl", "2e", 0.3554, 0.25, 0.4687], ["Cl", "4f", 0.1521, 0.5616, 0.318]], "relaxed_in": "r²SCAN+rVV10", "before_relaxation": {"source": "a calculated one from the Materials Cloud three-dimensional crystals database, as copied in the data set Massive Atomic Diversity", "space_group": "P2_1/m", "cell": {"a": 5.457, "b": 8.502, "c": 8.842, "beta": 92.64}, "sites": [["C", "2e", 0.1049, 0.25, 0.308], ["C", "4f", 0.0078, 0.1086, 0.2521], ["Se", "4f", 0.2563, 0.6117, 0.8888], ["Cl", "2e", 0.3358, 0.25, 0.91], ["Cl", "2e", 0.341, 0.25, 0.4428], ["Cl", "4f", 0.1319, 0.5645, 0.307]]}}, "values": {"formation_energy_eV_per_atom": -0.035, "energy_above_hull_meV_per_atom": 258, "cohesive_energy_eV_per_atom": 3.79, "band_gap_eV": 1.88, "gap_is_direct": false, "least_direct_gap_eV": 1.97, "density_g_per_cm3": 2.93, "volume_Å3_per_atom": 21.11, "magnetic_order": "none", "dimensions_of_bonding": 0, "is_polar": false, "nearest_neighbours_Å": {"C–C": 1.39, "C–Cl": 1.68, "C–Se": 1.86, "Se–Cl": 3.07}, "neighbours": {"C1": "2 C at 1.39 Å (119° apart) and 1 Cl at 1.72 Å", "C2": "1 C at 1.39 Å, 1 Cl at 1.68 Å and 1 Se at 1.86 Å", "Se": "1 C at 1.86 Å and 1 Se at 2.34 Å (C–Se–Se 91°)", "Cl1": "4 Se (2 at 3.07 and 2 at 3.16 Å)", "Cl2": "1 C at 1.72 Å", "Cl3": "1 C at 1.68 Å"}, "lowest_mixture_of_other_formulas": [{"formula": "SeCl4", "space_group": "C2/c", "share_of_atoms": 0.444, "formation_energy_eV_per_atom": -0.523, "structure_is_from": "the Materials Project"}, {"formula": "C", "share_of_atoms": 0.333}, {"formula": "Se3Cl2", "space_group": "P2_1/c", "share_of_atoms": 0.222, "formation_energy_eV_per_atom": -0.272, "structure_is_by_analogy": true}], "energy_above_that_mixture_meV_per_atom": 258}, "notes_on_the_results": {"notes": ["DFT reaches this structure both by itself and after a learned potential has taken the relaxation's first steps. No distortion of lower symmetry was looked for, except any that an order of spins or orbitals brings, so the crystal may be unstable against one.", "The strongest bonds, judged by their lengths, form separate C₃Se₂Cl₃ groups and single Cl atoms, and the shortest contact between those is Se–Cl at 3.07 Å.", "The formation energy is relative to graphite, trigonal Se and Cl₂ molecules.", "No moments survive from a start with parallel spins.", "The band gap is indirect, from a point near k = (0.12, 0.4, 0.4) to the zone-boundary point k = (0.5, 0, −0.5). The least direct gap lies at a point near k = (0.01, 0.36, −0.5). Here k is in the reciprocal axes of the conventional cell.", "In our tests on crystals of molecules, so narrow a gap in r²SCAN+rVV10 was typically 25 to 40% narrower than HSE06's, which may itself be too narrow."]}, "run_times": {"relaxation_and_ground_state": ["r²SCAN+rVV10 single point, 2 runs (18 atoms, 24 k-points, spin-polarised): 11 to 20 s each on 16 vCPUs (Intel Xeon).", "r²SCAN+rVV10 relaxation, 4 runs (18 atoms): from 8 s (16 k-points, 5 steps) to 18 s (112 k-points, 2 steps) on 16 vCPUs (Intel Xeon), summing to 54 s.", "r²SCAN+rVV10 single point with band energies, 3 runs (18 atoms, 24 k-points): from 10 s (bands at 56 k-points) to 19 s (bands at 55 k-points) on 16 vCPUs, summing to 42 s.", "Together these used 34 vCPU-minutes."]}}